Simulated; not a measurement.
{"formula": "Pd2MnIn", "space_group": "Pmmm", "property": "magnetocrystalline anisotropy and orbital moments", "method": {"name": "r²SCAN with spin–orbit coupling, in the projected form, by second variation, summed by tetrahedra", "program": "dft", "known_error": "On 20 ferromagnetic metals in our tests, given their measured structures and orders, it had the measured easy direction for 16 and the anisotropy constant within a factor of two for 10, but another order can reverse its sign. r²SCAN has no unique form for spins that can tilt. On 60 random magnets with small cells, in the DFT code but with smearing, older PAW data and coarser k-meshes, the spin–orbit part in its multicollinear form, which we trust less, differed from the projected form's by a median of 21%, and had the other sign for 6. In the projected form, second variation came within 10% of self-consistent runs for 56 of the 58 of those that had both."}, "notes": ["In the calculated order, spins are opposed in all of the Mn–Mn pairs at 3.01 Å and in none at 3.48 Å. The real crystal's pattern can be another.", "An element's sites are numbered as they come in the structure.", "The remaining notes are on the crystal's structure and ground state.", "r²SCAN can give a metal moments that are too large, or that the real one lacks, and can choose the wrong order."], "caution": "The crystal's structure or ground state is in some doubt; see the notes after the results.", "values": {"anisotropy_constant_MJ_per_m3": 0.56, "anisotropy_energy_meV_per_magnetic_atom": 0.23, "easy_axis": "c", "hard_axis": "a", "direction_is_clear_of_the_k_point_error": true, "orbital_moments_μB": {"spins along c": {"Mn": 0.012}, "spins along b": {"Mn": 0.013}}}, "structure": {"cell": {"a": 3.01, "b": 3.481, "c": 6.173}, "sites": [["Pd", "2q", 0, 0, 0.2369], ["Mn", "1f", 0.5, 0.5, 0], ["In", "1h", 0.5, 0.5, 0.5]], "relaxed_in": "r²SCAN", "starting_structure": "a calculated one from the Alexandria database"}, "ground_state": {"method": "r²SCAN", "program": "dft", "energy_above_hull_meV_per_atom": 26, "magnetic_order": "antiferromagnetic"}, "notes_on_the_results": {"notes": ["Spin–orbit coupling is added to the collinear state by second variation. In r²SCAN the spin moments within atomic spheres are Mn ±4.19 μB.", "The easiest direction is c. Spins along b cost 0.228 meV per magnetic atom more, and along a, the hardest, 0.311. The barrier between the first two is K = 0.56 MJ/m³, to within about 0.01 from the k-points and how they are summed.", "In meV per magnetic atom, the energy along b less that along c is made of +0.271 from spin–orbit coupling in second variation with smearing, −0.001 from removing the smearing and −0.042 from the dipolar fields between the atoms (without a sample's shape). Half the change in each element's spin–orbit energy is Pd +0.240, Mn +0.015, In +0.014. That splits what two elements cause together equally between them, and would add up to the first part if second order were exact.", "Orbital moments are means over a site's atoms, projected on orthogonalised (Löwdin) atomic orbitals, in second variation, and positive where parallel to the atom's spin.", "The dipolar part is summed over the spin density of the run without spin–orbit coupling. It leaves out each atom's field on itself, taking an atom to be all the points that lie nearest to it. With touching spheres as the atoms, it would be −0.041 meV per magnetic atom, in place of −0.042.", "In its projected form, r²SCAN sees the spin density only along the direction that is being tested, so a tilt of the spins away from that direction has no exchange field.", "The finest k-mesh has 2,592 points. The directions' energies are summed on it by tetrahedra, which have no smearing but converge more slowly with the k-mesh. The density, the spin and orbital moments and the elements' shares have a Gaussian smearing of 0.1 eV. The PAW data and the cutoff, of 528 eV, are the defaults of the DFT code.", "The anisotropy is for 0 K, and includes the dipolar energy. We haven't tested the orbital moments against measurements. The anisotropy belongs to the distorted crystal, and can be quite different in space group P4/mmm, with which the relaxation began.", "The remaining notes are on the crystal's structure and ground state.", "The crystal's relaxation began in space group P4/mmm with 4 atoms in the primitive cell, and didn't keep that symmetry.", "The crystal lies 26 meV per atom above another structure of this formula, one from the Materials Project in space group Fm-3m.", "Against the structure on which the magnetic orders were first compared, the lowest one's relaxation strains the crystal by up to 7.9%."]}, "run_times": {"this_property": ["r²SCAN single point (8 atoms, 324 k-points, spin-polarised): 31 s on 4 vCPUs (Intel Xeon).", "NumPy and SciPy, dipolar sum over the spin density: 5 s on 4 vCPUs (Intel Xeon).", "r²SCAN single point with force-theorem magnetic anisotropy, continued from the converged state (8 atoms, 324 k-points, 2,592-point k-mesh for the non-self-consistent bands, spin-polarised): 4.8 min on 4 vCPUs (Intel Xeon).", "Together these used 22 vCPU-minutes."]}}